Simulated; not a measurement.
{"subject": "ZnTe with P on 1.56% of the Te sites (2.8×10²⁰ cm⁻³)", "series": ["Dopants on 1.56% of the Te sites of ZnTe (2.8×10²⁰ cm⁻³)", "P on Te in ZnTe"], "host": {"name": "ZnTe", "space_group": "F-43m", "conventional_vectors_ang": {"a": [6.081, 0.0, 0.0], "b": [0.0, 6.081, 0.0], "c": [0.0, 0.0, 6.081]}, "about": "Its lattice was relaxed beforehand in our DFT code, with r²SCAN+rVV10.", "conduction_edge_at": "Γ", "valence_edge_at": "Γ"}, "cell": {"about": "One neutral dopant in a periodic cell with the undoped lattice, so the dopants form an ordered array, all of them substitutional, with no pairs, clusters or compensating defects. It doesn't show whether so much can be dissolved, or how much of it would be active in a real sample. In particular, one neutral dopant can't form a negative DX centre by taking another's electron.", "formula": "Zn64Te63P", "nearest_dopants_apart_ang": 17.2, "vectors_ang": [[0.0, 12.163, 12.163], [12.163, 0.0, 12.163], [12.163, 12.163, 0.0]]}, "structure": {"method": "r²SCAN in VASP 6.6.1 (our patched build), on a k-mesh of 3×3×3, through Γ, with our own optimiser. PBEsol first relaxed 6 starts with no symmetry in a cell of 64 atoms: the dopant on its site, with its neighbours moved out or in, with a bond broken in either of two ways, and shaken. r²SCAN then relaxed the lowest few there, each with the symmetry that it nearly had, and the best once more with no symmetry and a bond stretched. The lowest, and up to three others that might be lower at this concentration, were then relaxed in this cell. A form with less symmetry is taken only if it's lower by about 0.03 eV. In r²SCAN, a dopant whose valence differs from the replaced atom's began with a moment, and unless one is given lost it, or was lower without it. A hybrid's own relaxation, which wasn't run, might trap a carrier that this leaves free.", "site": "Te site, beside 4 Zn", "point_group": "-43m", "keeps_the_site's_symmetry": true, "dopant's_move_ang": 0.0, "bonds_ang": ["Zn 2.317", "Zn 2.317", "Zn 2.317", "Zn 2.317"], "the_replaced_atom's_bonds_ang": ["Zn 2.633", "Zn 2.633", "Zn 2.633", "Zn 2.633"], "atoms_near_the_dopant_ang": ["P 0.000 0.000 0.000", "Zn -1.338 1.338 1.338", "Zn 1.338 -1.338 1.338", "Zn -1.338 -1.338 -1.338", "Zn 1.338 1.338 -1.338"]}, "lattice_strain": {"method": "r²SCAN in VASP 6.6.1 (our patched build): the doped cell's stress, less the undoped cell's and corrected for the plane waves' cutoff and the forces left on its atoms, over the host's stiffness. This is the strain that would free the cell, to first order, averaged over the dopant's orientations. It includes the free carriers' own effect. The bands below are at the undoped lattice, and the gap's further change is the undoped host's under this strain, in r²SCAN.", "known_error": "Against measured lattices, for 17 dopants in Si, Ge, diamond, GaAs, GaSb and two oxides, the median error in the strain over the dopants' density was 0.25 Å³, or 9%, with every sign right, which passed our check. In those oxides, Nb's in SrTiO₃ was 1% too large, and Sn's in In₂O₃ 37% too small. It has no layered host.", "mean_linear_strain_percent": -0.197, "linear_strain_over_the_dopants'_density_ang3": -7.07, "gap's_further_change_eV": 0.03}, "bands": {"method": "Each method is a self-consistent run in VASP 6.6.1 (our patched build) on the structure above, with a Gaussian smearing of 0.08 eV and no spin–orbit coupling. Our own script unfolds its orbitals by projecting them on the host's Bloch states. A doped cell's band edge is where most of the weight of the host's edge state has gone, so the dopant's own states may lie in the gap beyond it. Where the dopant splits degenerate states, an edge or valley is the mean of those that fold onto one k-point of the cell. Changes are from the same cell with no dopant, and an edge's own shift is against the mean potential at the cores of the host's atoms beyond the dopant's neighbours. A share on an atom is that of the weight within all the atoms' spheres. Carriers count as free where over half of their orbital (or 35%, if that gives a whole number of them) lies on the host's few states nearest the edge, or nearly all on its nearest dozen, and the edge itself holds some. Two filled orbitals that share one such state evenly count as one. The plane waves reach 430 eV, with the PAW files P_GW, Te_GW and Zn_GW. The undoped host's Fermi surface for that many carriers comes from fine k-meshes of its primitive cell, in the same method, at 0 K, and gives the rigid bands' values. The unfolded band's shift and slope at 4 pairs of k-points then give the values with the dopant, and those with the same carriers in a uniform background in its place. Those points lie away from the array's Bragg planes, on HSE06's surface for the nearest of 0.5, 1, 2 or 3 carriers in the cell. An ordered array also slows an orbital just by mixing in the host's states that it folds nearby, as a random alloy wouldn't. So the slope is divided by that which the same mixture of up to 14 of the nearest would have in the rigid bands. The Fermi level and the edges keep the array's repulsion between those states, except among nearly level ones, whose mean is taken. The optical mass is ne²/ε₀ωp², with ωp unscreened, so a measured plasma edge lies lower by about √ε∞. It has no enhancement by phonons. None of these functionals has the carriers' dynamical screening, which narrows a real doped crystal's gap, and only the hybrid has part of their exchange. The absorption edge is the lowest vertical transition that the carriers don't block, whether or not it's allowed, with no excitons or band tails. The band that holds no carriers is taken to shift as its edge does. The array folds host states near the valence edge onto each other, and the dopant's self-consistent potential mixes them. The scattering potential is the root-mean-square matrix element between those that first become nearly level, about 0.14 eV from the edge and 0.45 Å⁻¹ apart, times the cell's volume. Where a second band is nearly level at the same wavevector, the mean includes the element with it too, which may be zero by symmetry. In the Born approximation the rate of scattering between them goes as its square. It isn't a mobility, and says nothing of scattering between other states. It's left out where the dopant mixes them strongly with further levels.", "known_error": "The masses missed our check against measured plasma energies: for 10 pairs of host and dopant, HSE06's median error was 32%, and the meta-GGAs' 19 to 34%. In HSE06, Mo in In₂O₃ got no mass, and counts as a miss. P in Ge was within 1%, Sn in In₂O₃ about 10% too light, C in GaAs 45% too heavy, and Nb in SrTiO₃ 65% too light. Two labs' masses for Al in ZnO themselves differ by a factor of 1.8. The rise of the absorption edge, or of the Fermi level over the valence edge, missed our check: for 10 donors in oxides and GaN, HSE06's was always above the measured one, by a median of 0.24 eV, or 82%, and the meta-GGAs' by 0.23 to 0.29 eV. It had the right order in 39 of the 41 pairs of one lab's samples that differ by over 0.05 eV. The gap's narrowing by carriers missed our check: for Si in β-Ga₂O₃ and Zn in GaAs, HSE06 gave only about 12% of that inferred from measurements, and the meta-GGAs about 5%. In our tests on F in ZnO and Al in Si, a cutoff of 620 eV with finer grids moved the meta-GGAs' change of gap, Fermi level and mass by at most 1%. For Al in 54 atoms of Si, a finer k-mesh moved HSE06's by 3%, 1% and under 1%. The array's shape matters. For 147 dopants in two shapes of cell, scaled to one concentration, r²SCAN's change of gap differed by a median of 0.012 eV (28% of it), and for one in ten by over 0.04 eV, or more than its own size. Between two shapes of cell, for 120 donors and acceptors in r²SCAN, the dopant's effect on the Fermi level differed by a median of 0.006 eV (2% of its depth), and for one in ten by over 0.04 eV (9%). Its effect on the mass differed by under 4% of the mass for nine in ten. ", "r²SCAN, a meta-GGA": {"k_mesh": "3×3×3, through Γ", "spin": "It was run without spin.", "outcome": "Each dopant gives 1 free hole to the host's valence band, or 2.8×10²⁰ cm⁻³.", "undoped_gap_eV": 1.861, "gap_change_eV": -0.022, "conduction_edge": {"shift_eV": 0.006, "weight_kept_percent": 99, "on_the_dopant_percent": 0.9}, "valence_edge": {"shift_eV": 0.028, "weight_kept_percent": 98, "on_the_dopant_percent": 1.9}, "next_valleys": [{"band": "conduction", "at": "L", "from_the_edge_when_undoped_eV": 0.355, "change_eV": 0.009}], "free_holes": {"with_the_dopant": {"fermi_level_below_the_valence_edge_eV": 0.099, "fermi_level_below_the_conduction_edge_eV": 1.939, "absorption_edge's_rise_eV": 0.155, "optical_mass_in_electron_masses": 0.509, "unscreened_plasma_energy_eV": 0.868}, "undoped_in_a_uniform_background": {"gap_change_eV": 0.005, "fermi_level_below_the_valence_edge_eV": 0.102, "absorption_edge's_rise_eV": 0.184, "optical_mass_in_electron_masses": 0.498, "unscreened_plasma_energy_eV": 0.877}, "undoped_with_rigid_bands": {"fermi_level_below_the_valence_edge_eV": 0.102, "absorption_edge's_rise_eV": 0.179, "optical_mass_in_electron_masses": 0.497, "unscreened_plasma_energy_eV": 0.878, "states_at_the_fermi_level_per_eV_cm3": 4.2e+21}, "rigid_bands'_change_with_spin_orbit_coupling": {"fermi_level's_depth_eV": 0.095, "optical_mass_percent": 7}}, "band_at_the_fermi_surface": {"slope_over_the_undoped_band's": 0.98, "at_each_pair_of_k_points": [0.98, 0.98, 0.98, 0.98], "with_only_the_seven_nearest_put_down_to_the_array": 0.98, "with_the_array's_own_slowing": 0.96, "weight_kept_percent": 97, "on_the_dopant_percent": 2.0, "mostly_in_its_shell": "p", "on_the_replaced_atom_when_undoped_percent": 1.3}, "scattering_potential_for_holes_eV_ang3": 20.0}, "TASK, a meta-GGA made for band gaps": {"k_mesh": "3×3×3, through Γ", "spin": "It was run without spin.", "outcome": "Each dopant gives 1 free hole to the host's valence band, or 2.8×10²⁰ cm⁻³.", "undoped_gap_eV": 2.624, "gap_change_eV": -0.022, "conduction_edge": {"shift_eV": 0.008, "weight_kept_percent": 99, "on_the_dopant_percent": 0.9}, "valence_edge": {"shift_eV": 0.03, "weight_kept_percent": 98, "on_the_dopant_percent": 2.0}, "next_valleys": [{"band": "conduction", "at": "L", "from_the_edge_when_undoped_eV": 0.262, "change_eV": 0.008}], "free_holes": {"with_the_dopant": {"fermi_level_below_the_valence_edge_eV": 0.102, "fermi_level_below_the_conduction_edge_eV": 2.704, "absorption_edge's_rise_eV": 0.152, "optical_mass_in_electron_masses": 0.509, "unscreened_plasma_energy_eV": 0.868}, "undoped_in_a_uniform_background": {"gap_change_eV": 0.0, "fermi_level_below_the_valence_edge_eV": 0.104, "absorption_edge's_rise_eV": 0.176, "optical_mass_in_electron_masses": 0.497, "unscreened_plasma_energy_eV": 0.878}, "undoped_with_rigid_bands": {"fermi_level_below_the_valence_edge_eV": 0.104, "absorption_edge's_rise_eV": 0.177, "optical_mass_in_electron_masses": 0.497, "unscreened_plasma_energy_eV": 0.878, "states_at_the_fermi_level_per_eV_cm3": 4.1e+21}}, "band_at_the_fermi_surface": {"slope_over_the_undoped_band's": 0.98, "at_each_pair_of_k_points": [0.97, 0.97, 0.98, 0.98], "with_only_the_seven_nearest_put_down_to_the_array": 0.98, "with_the_array's_own_slowing": 0.96, "weight_kept_percent": 96, "on_the_dopant_percent": 2.2, "mostly_in_its_shell": "p", "on_the_replaced_atom_when_undoped_percent": 1.3}, "scattering_potential_for_holes_eV_ang3": 20.0}, "LAK, a meta-GGA made for gaps and bonding": {"k_mesh": "3×3×3, through Γ", "spin": "It was run without spin.", "outcome": "Each dopant gives 1 free hole to the host's valence band, or 2.8×10²⁰ cm⁻³.", "undoped_gap_eV": 2.135, "gap_change_eV": -0.023, "conduction_edge": {"shift_eV": 0.006, "weight_kept_percent": 99, "on_the_dopant_percent": 0.8}, "valence_edge": {"shift_eV": 0.028, "weight_kept_percent": 98, "on_the_dopant_percent": 1.9}, "next_valleys": [{"band": "conduction", "at": "L", "from_the_edge_when_undoped_eV": 0.255, "change_eV": 0.01}], "free_holes": {"with_the_dopant": {"fermi_level_below_the_valence_edge_eV": 0.1, "fermi_level_below_the_conduction_edge_eV": 2.212, "absorption_edge's_rise_eV": 0.154, "optical_mass_in_electron_masses": 0.517, "unscreened_plasma_energy_eV": 0.861}, "undoped_in_a_uniform_background": {"gap_change_eV": 0.001, "fermi_level_below_the_valence_edge_eV": 0.102, "absorption_edge's_rise_eV": 0.18, "optical_mass_in_electron_masses": 0.506, "unscreened_plasma_energy_eV": 0.87}, "undoped_with_rigid_bands": {"fermi_level_below_the_valence_edge_eV": 0.102, "absorption_edge's_rise_eV": 0.179, "optical_mass_in_electron_masses": 0.505, "unscreened_plasma_energy_eV": 0.871, "states_at_the_fermi_level_per_eV_cm3": 4.2e+21}}, "band_at_the_fermi_surface": {"slope_over_the_undoped_band's": 0.98, "at_each_pair_of_k_points": [0.97, 0.97, 0.98, 0.98], "with_only_the_seven_nearest_put_down_to_the_array": 0.98, "with_the_array's_own_slowing": 0.96, "weight_kept_percent": 97, "on_the_dopant_percent": 2.0, "mostly_in_its_shell": "p", "on_the_replaced_atom_when_undoped_percent": 1.3}, "scattering_potential_for_holes_eV_ang3": 19.0}, "no_result": {"HSE06": "It wasn't run in this cell."}, "agreement": "The methods agree on the number of free carriers. At the undoped lattice the gap narrows in r²SCAN, TASK and LAK. Against the rigid bands', the optical mass changes by no more than 8% in r²SCAN, TASK and LAK."}, "run_times": ["PBEsol relaxation of a doped cell in VASP, 6 runs (64 atoms): 243 to 597 s each on 16 vCPUs (AMD EPYC, Intel Xeon).", "r²SCAN relaxation of a doped cell in VASP, 3 runs (64 to 128 atoms): 1,048 to 8,245 s each on 32 vCPUs (AMD EPYC, Intel Xeon).", "r²SCAN bands of the doped cell in VASP (128 atoms): 3,273 s on 32 vCPUs (AMD EPYC).", "r²SCAN bands of the undoped cell in VASP (128 atoms): 4,540 s on 32 vCPUs (AMD EPYC).", "r²SCAN bands of the undoped cell with carriers in a uniform background in VASP (128 atoms): 3,368 s on 32 vCPUs (AMD EPYC).", "TASK bands of the doped cell in VASP (128 atoms): 9,219 s on 32 vCPUs (AMD EPYC).", "TASK bands of the undoped cell in VASP (128 atoms): 17,679 s on 32 vCPUs (AMD EPYC).", "TASK bands of the undoped cell with carriers in a uniform background in VASP (128 atoms): 21,939 s on 32 vCPUs (AMD EPYC).", "LAK bands of the doped cell in VASP (128 atoms): 4,411 s on 32 vCPUs (AMD EPYC).", "LAK bands of the undoped cell in VASP (128 atoms): 4,153 s on 32 vCPUs (AMD EPYC).", "LAK bands of the undoped cell with carriers in a uniform background in VASP (128 atoms): 3,407 s on 32 vCPUs (AMD EPYC).", "r²SCAN stress of the doped cell in VASP (128 atoms): 6,670 s on 60 vCPUs (AMD EPYC).", "r²SCAN stress of the undoped cell in VASP (128 atoms): 4,585 s on 60 vCPUs (Intel Xeon)."]}